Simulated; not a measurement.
{"formula": "LiSn(NH2)3", "space_group": "P2_1/c", "property": "Mössbauer parameters", "of": {"nucleus": "119Sn"}, "method": {"name": "r²SCAN+rVV10", "program": "dft", "known_error": "In our tests its isomer shifts missed 27 measured ones by 0.12 mm/s on average, and its splittings were typically a quarter off, and too large for tin(II)."}, "notes": ["The parameters are for atoms at rest. Velocities are for the γ ray of 23.87 keV. The splitting has the sign of eQVzz, for the excited level's tabulated quadrupole moment Q of −132 mb (Stone, IAEA, INDC(NDS)-0833, 2021).", "The isomer shift is against CaSnO₃ or SnO₂, from the density at the nucleus by a straight line that is fitted to the measured shifts of 27 sites. How well it ranks similar crystals hasn't been tested.", "Spin–orbit coupling is left out, which can move the gradients at and beside Sn. In our tests it moved some heavy elements' by next to nothing, and Bi's in Bi₂Se₃ by over half.", "The remaining notes are on the crystal's structure and ground state.", "The gap in r²SCAN+rVV10 is typically 20 to 30% too narrow, by our tests."], "structure": {"cell": {"a": 7.978, "b": 7.034, "c": 11.637, "beta": 134.88}, "sites": [["Li", "4e", 0.122, 0.012, 0.4703], ["Sn", "4e", 0.2041, 0.6451, 0.7275], ["N", "4e", 0.1617, 0.2226, 0.9267], ["N", "4e", 0.2511, 0.6978, 0.9307], ["N", "4e", 0.2537, 0.5589, 0.1974], ["H", "4e", 0.1969, 0.6679, 0.4245], ["H", "4e", 0.2078, 0.2171, 0.8647], ["H", "4e", 0.2753, 0.1362, 0.0245], ["H", "4e", 0.2891, 0.0191, 0.7863], ["H", "4e", 0.4072, 0.5486, 0.2256], ["H", "4e", 0.4267, 0.6944, 1.0355]], "relaxed_in": "r²SCAN+rVV10", "starting_structure": "a calculated one from the Materials Project"}, "values": {"sites": {"Sn": {"isomer_shift_mm_per_s": 2.3, "quadrupole_splitting_mm_per_s": 2.49, "Vzz_1e21_V_per_m2": -30.0, "asymmetry": 0.09, "Vzz_axis": "at 52° to its shortest bond (to N)"}}}, "ground_state": {"method": "r²SCAN+rVV10", "program": "dft", "energy_above_hull_meV_per_atom": 0, "magnetic_order": "none"}, "notes_on_the_results": {"notes": ["By Löwdin's projections, Sn's valence shell holds 1.54 s and 1.82 p electrons, of which the p orbital along the axis of Vzz holds 0.91 electrons, and the two across it 0.45 each on average. These counts move charge from anions to cations, so they compare only between sites with like neighbours, and to about 0.03 electron. In our tests such counts followed large changes of a gradient, but not always those of about 10%. In a few test crystals an s electron was worth about +3.6 mm/s of shift, and a p electron −0.4."]}, "run_times": {"this_property": ["r²SCAN+rVV10 single point with electric field gradients (44 atoms, 90 k-points): 13 s on 16 vCPUs (AMD EPYC).", "r²SCAN+rVV10 single point (44 atoms, 90 k-points): 22 s on 16 vCPUs (AMD EPYC).", "Together these used 9.3 vCPU-minutes."]}}